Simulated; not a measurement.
{"fragment": "Mo(CH3)", "formula": "MoCH3", "face": "Mo(321)", "about": "Part of a network of reactions for the thermal atomic layer deposition of Mo on itself. The slab was cut from the crystal at rev-vdW-DF2's lattice (a = 3.149 Å), and is 8.2 Å thick, with its lowest 45% of atoms held. It has narrow (110) terraces, between close-packed steps. In rev-vdW-DF2's tests of this slab with Cl, CO and an adatom, a finer k-mesh than the energies' moved an energy of adsorption by up to 0.02 eV (0.9%), a wider cell (where the site was the same) by 0.010 eV (0.5%), and more held layers by 0.007 eV (0.4%), where the percentages are of those energies' mean size.", "method": "Plane-wave PAW DFT. rev-vdW-DF2 made the structures and vibrations, from starts that learned potentials proposed, and r²SCAN+rVV10, optB88-vdW and RPBE are single points on those structures. optB88-vdW is close kin to rev-vdW-DF2, so their agreement shows little, and RPBE has no dispersion, so it binds large fragments too weakly. A star marks what is adsorbed. Each fragment is alone in its cell on a clean face, where a film that grows is crowded and rough. Energies are electronic, with no zero-point energy unless they say so. The slab is Mo66, with its lowest 30 atoms held, in a cell of 1.11 nm² by 25 Å, with a dipole correction. Its k-mesh is 2×2 shifted for structures and 3×3 for energies, which are extrapolated from a Gaussian smearing of 0.2 eV. Each energy had a search for lower electronic states. rev-vdW-DF2's also tested for a magnet, and the other methods have spin only where it found one. Free molecules and solids were relaxed in rev-vdW-DF2 too, in cells and meshes of their own, and each method has one cutoff for them and the slab. Atoms count as bonded within 1.22 times the sum of their covalent radii plus 0.1 Å, and hollows of different stacking aren't told apart. Wavenumbers are with the slab held still, so by the reduced mass the stretch of a bond to one of its atoms is too low, by up to about half where that atom is much the lighter.", "search": "The learned potential PET-MAD relaxed 40 starts, which were made by docking it at random sites. It then tried 16 changes to the lowest. Another learned potential relaxed 96 more starts. DFT relaxed 4 of the proposed structures.", "known_errors": ["Against 9 binding energies of H, O and small molecules on Ru, Rh and Ir, derived from measurements, the mean absolute error was 0.33 eV (29% of the mean size) in rev-vdW-DF2, 0.49 (43%) in r²SCAN+rVV10, 0.33 (29%) in optB88-vdW and 0.29 (25%) in RPBE. In rev-vdW-DF2, all of them were too strong. RPBE's error is mostly that of NH₃ and two alkanes, which it binds too weakly or not at all. In rev-vdW-DF2, 7 differences between them of over 0.2 eV (0.61 on average) were 25% off, and 100% had the right sign. So rev-vdW-DF2 missed our pass mark (0.2 eV and 25%, with differences under 50% off and 85% right in sign). Trends between faces are barely tested. No measured case had a halogen, a precursor or a large ligand, or was on Mo or a compound.", "In all 26 whole reactions that were checked against tabulated enthalpies (of metal halides, carbonyls and RuO₄), all four methods put the way from the gaseous precursor to the film too far uphill, by a mean 1.6 to 1.9 eV a molecule (47% to 57% of the mean size). Their spread doesn't show this error, and how it's shared among the steps is unknown.", "A random 75 early fragments were searched again, about three times as hard and from another seed. In rev-vdW-DF2 that found a state over 0.1 eV lower (3% of a mean formation energy) in 6 of them, by at most 0.8 eV. The larger ones among them had had about 50 to 65 starts on PET-MAD, where later ones have 112."], "first_starts_that_became_something_else_on_PET-MAD": {"Mo* + CH3*": 5}, "formation_energy_eV": {"reaction": "Mo(solid) + CH4(g) → Mo(CH3)* + 0.5 H2(g)", "rev-vdW-DF2": 0.32, "r²SCAN+rVV10": 0.26, "optB88-vdW": 0.34, "RPBE": 0.76, "range": "0.50 eV, 119% of their mean size (0.08 eV without RPBE)", "signs": "agree"}, "in_rev-vdW-DF2": {"bonded": "Mo to 6 Mo; C to 2 Mo", "bonds_to_the_slab_Å": {"Mo1–Mo(s)": [2.39, 2.64, 2.71, 2.88, 2.9, 2.97], "C2–Mo(s)": [2.33, 2.4]}, "own_bonds_Å": {"Mo1–C2": 2.47, "C2–H3": 1.12, "C2–H4": 1.11, "C2–H5": 1.13}, "bader_charge_e": -0.45, "bader_charges_e": {"Mo1": 0.07, "C2": -0.53, "H3": -0.03, "H4": 0.04, "H5": -0.01}, "work_function_eV": {"clean": 4.45, "with_it": 4.15}, "d_band_centre_of_the_bonded_atoms_when_clean_eV": -0.2, "largest_move_of_a_slab_atom_Å": 0.11, "wavenumbers_cm-1": "96 114 203 216 225 356 370 391 556 1216 1269 1358 2682 2722 2889", "poses_and_their_eV_above_it_on_the_structures_mesh": [["Mo to 6 Mo; C to 2 Mo", 0.0], ["Mo to 6 Mo; C to 1 Mo", 0.16], ["Mo to 6 Mo; C to 1 Mo; H to 1 Mo", 0.24]], "structure_Å": "Mo1 0.00 0.00 0.69; C2 -1.56 -1.41 1.99; H3 -0.91 -0.74 2.61; H4 -1.47 -2.41 2.48; H5 -2.62 -1.11 2.23; Mo(s) -0.82 0.15 -1.55; Mo(s) 1.22 -1.74 -1.39; Mo(s) 2.16 0.68 -0.68; Mo(s) 0.17 2.53 -0.68; Mo(s) -2.77 -0.63 0.06; Mo(s) -0.79 -2.51 0.08"}, "doubts": ["Some of these results are doubtful; see the notes after them."], "notes_on_the_results": {"doubts": ["In DFT 1 of its 4 starts didn't stay whole, and the lowest of those became Mo* + CH3*, so this minimum may be a high and short-lived one, whose energy is no guide to how strongly the face binds it."]}, "run_times": ["a search for a fragment's poses with the learned potential PET-MAD (71 atoms): 122 s on 16 vCPUs (Intel Xeon).", "relaxations with a learned potential, and not DFT (71 atoms): 21 s on one shared H100.", "rev-vdW-DF2 relaxation of a slab, 5 runs (66 to 71 atoms): 29 to 706 s each on 16 vCPUs (AMD EPYC, Intel Xeon).", "rev-vdW-DF2 single point on a slab, with a search for lower electronic states, 3 runs (66 to 71 atoms): 16 to 761 s each on 16 vCPUs (AMD EPYC, Intel Xeon).", "r²SCAN+rVV10 single point on a slab, with a search for lower electronic states, 2 runs (66 to 71 atoms): 117 to 153 s each on 16 vCPUs (AMD EPYC).", "optB88-vdW single point on a slab, with a search for lower electronic states, 2 runs (66 to 71 atoms): 36 to 49 s each on 16 vCPUs (AMD EPYC).", "RPBE single point on a slab, with a search for lower electronic states, 2 runs (66 to 71 atoms): 34 to 47 s each on 16 vCPUs (AMD EPYC).", "rev-vdW-DF2 force constants of an adsorbate by finite differences in the DFT code (71 atoms): 613 s on 16 vCPUs (Intel Xeon)."]}